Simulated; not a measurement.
{"formula": "Pt", "space_group": "Fm-3m", "property": "relaxed structure and ground state", "method": {"name": "r²SCAN+rVV10", "program": "dft", "spin_orbit_shift_from": {"band gap": "r²SCAN+rVV10+SOC"}, "in_general": "The crystal is relaxed with density functional theory in a plane-wave PAW code, using r²SCAN+rVV10, with spin. That is r²SCAN, a meta-GGA functional, with the nonlocal rVV10 term for dispersion forces. DFT starts from a learned potential's guess (PET-MAD or PET-OMat) where that lies near the starting structure, and from the starting structure too where the guess goes far. A few collinear magnetic orders are tried wherever a moment survives, and the relaxation keeps the starting symmetry unless such an order lowers it. All this is at 0 K, for perfectly ordered crystals, without zero-point energy, spin–orbit coupling or a Hubbard U."}, "structure": {"cell": {"a": 3.925}, "sites": [["Pt", "4a", 0, 0, 0]], "relaxed_in": "r²SCAN+rVV10", "starting_structure": "a measured one from the Crystallography Open Database", "before_relaxation": {"space_group": "Fm-3m", "cell": {"a": 3.922}, "sites": [["Pt", "4a", 0, 0, 0]]}}, "values": {"volume_Å3_per_atom": 15.12, "density_g_per_cm3": 21.43, "formation_energy_eV_per_atom": 0.001, "cohesive_energy_eV_per_atom": 6.12, "band_gap_eV": 0.0, "formation_energy_with_spin_orbit_eV_per_atom": -0.003, "band_gap_with_spin_orbit_eV": 0.0, "magnetic_order": "none"}, "measured": ["Measured at an unlisted temperature: a = 3.922 Å (Ochi et al., Inorganic Chemistry, 2013; COD 4334349). The relaxed volume is 0.2% larger."], "notes_on_the_results": {"notes": ["Relaxed Pt: space group Fm-3m, 1 atom in the primitive cell, 15.12 Å³ per atom, 21.43 g/cm³", "Neighbours: Pt has 12 Pt at 2.78 Å [cuboctahedron].", "Formation energy: 0.001 eV per atom, from fcc Pt (space group Fm-3m).", "Magnetism: no moments. No lower state came from starting with parallel or opposed spins.", "Band gap (r²SCAN+rVV10): none, so it is a metal. The density of states at the Fermi level, averaged over about 0.1 eV, is 1.87 per eV per atom.", "In r²SCAN+rVV10 it is a metal with spin–orbit coupling and without it. The coupling lowers the density of states at the Fermi level by 0.21 per eV per atom, to 1.66.", "In r²SCAN+rVV10 the coupling lowers the formation energy by 0.004 eV per atom, to −0.003."]}, "run_times": {"this_calculation": ["r²SCAN+rVV10 single point, 6 runs: from 1 s (1 atom, 15×15×15 k-mesh, light settings) to 10 s (2 atoms, 2,048 k-points, spin-polarised, light settings) on 4 vCPUs, summing to 31 s.", "r²SCAN+rVV10 relaxation, 2 runs (1 atom): 6 s (18×18×18 k-mesh, 5 steps) and 7 s (24×24×24 k-mesh, 4 steps) on 4 vCPUs (AMD EPYC).", "r²SCAN+rVV10 single point with band energies (1 atom, 14×14×14 k-mesh, bands at 413 k-points): 3 s on 4 vCPUs (Intel Xeon).", "r²SCAN+rVV10 single point with density of states (1 atom, 21×21×21 k-mesh): 2 s on 4 vCPUs (AMD EPYC).", "r²SCAN+rVV10+SOC single point with density of states (1 atom, 21×21×21 k-mesh): 9 s on 4 vCPUs (AMD EPYC).", "Together these used 3.9 vCPU-minutes."]}}